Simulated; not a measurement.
{"formula": "Nb15MoO41", "space_group": "C2", "property": "relaxed structure and formation energy", "method": {"name": "r²SCAN", "program": "dft", "known_error": "On oxides and halides in our tests, it missed measured formation enthalpies by 0.07 eV per atom and volumes by 1% on average. Its competing phases and elements may have used any of our builds. Put on one zero, their energies agreed within 0.13 meV per atom in nine of ten, but about one magnetic run in fifty ended in another state."}, "notes": ["A learned potential took the relaxation's first steps, and DFT finished it. No distortion of lower symmetry was looked for, except any that an order of spins or orbitals brings, so the crystal may be unstable against one.", "The hull is built from a list of measured and predicted phases of these elements, in the same method. Most of those were relaxed by a learned potential and then loosely by DFT, which in a few left the potential's cell as it was.", "In our tests the cohesive energies of 22 transition metals missed by 0.4 eV per atom on average, and a compound carries its elements' errors in proportion.", "The states at the Fermi level are averaged over about 0.1 eV.", "A label such as Nb1 counts that element's sites, in the structure's order.", "The formation energy is relative to bcc Nb, bcc Mo and O₂ molecules.", "Our list of phases has no other structure of this formula, so none was compared.", "Without a U, r²SCAN can turn an insulating oxide or halide with moments into a metal.", "r²SCAN can give a metal moments that are too large, or that the real one lacks, and can choose the wrong order."], "caution": "Some of these results are doubtful; see the notes after them.", "structure": {"cell": {"a": 22.409, "b": 3.837, "c": 20.352, "beta": 114.57}, "sites": [["Nb", "2a", 0, 0, 0], ["Nb", "4c", 0.0029, 0.9735, 0.269], ["Nb", "4c", 0.0992, 0.4772, 0.686], ["Nb", "4c", 0.1341, 0.9367, 0.1941], ["Nb", "4c", 0.1309, 0.9723, 0.9248], ["Nb", "4c", 0.1391, 0.9635, 0.4635], ["Nb", "4c", 0.2295, 0.468, 0.61], ["Nb", "4c", 0.2351, 0.4717, 0.8807], ["Mo", "2b", 0, 0.2198, 0.5], ["O", "2a", 0, 0.4807, 0], ["O", "4c", 0.0131, 0.4728, 0.7175], ["O", "4c", 0.0196, 0.4713, 0.5787], ["O", "4c", 0.0676, 0.966, 0.0992], ["O", "4c", 0.0686, 0.9689, 0.2388], ["O", "4c", 0.0682, 0.972, 0.8244], ["O", "4c", 0.0701, 0.9709, 0.5119], ["O", "4c", 0.0697, 0.9757, 0.9619], ["O", "4c", 0.0702, 0.9695, 0.3754], ["O", "4c", 0.0744, 0.9736, 0.6856], ["O", "4c", 0.1384, 0.4605, 0.2018], ["O", "4c", 0.1505, 0.4683, 0.4927], ["O", "4c", 0.1507, 0.4721, 0.9172], ["O", "4c", 0.1554, 0.4719, 0.6412], ["O", "4c", 0.1584, 0.4724, 0.78], ["O", "4c", 0.2056, 0.9718, 0.0218], ["O", "4c", 0.2055, 0.9678, 0.159], ["O", "4c", 0.2077, 0.9704, 0.4349], ["O", "4c", 0.2084, 0.9659, 0.2994], ["O", "4c", 0.2107, 0.9688, 0.583], ["O", "4c", 0.2128, 0.9718, 0.8849]], "relaxed_in": "r²SCAN", "before_relaxation": {"source": "a guess, made by putting other elements into another crystal's structure, and relaxing or resizing it with learned potentials", "space_group": "C2", "cell": {"a": 22.373, "b": 3.831, "c": 20.359, "beta": 114.41}, "sites": [["Nb", "2a", 0, 0, 0], ["Nb", "4c", 0.0007, 0.9571, 0.2662], ["Nb", "4c", 0.0988, 0.4596, 0.6856], ["Nb", "4c", 0.1323, 0.9148, 0.1923], ["Nb", "4c", 0.1332, 0.9547, 0.9276], ["Nb", "4c", 0.1382, 0.9483, 0.4629], ["Nb", "4c", 0.2304, 0.4552, 0.6101], ["Nb", "4c", 0.2342, 0.4567, 0.8797], ["Mo", "2b", 0, 0.2044, 0.5], ["O", "2a", 0, 0.4667, 0], ["O", "4c", 0.0127, 0.4563, 0.7172], ["O", "4c", 0.0183, 0.457, 0.5781], ["O", "4c", 0.0677, 0.9461, 0.0993], ["O", "4c", 0.0684, 0.9554, 0.2384], ["O", "4c", 0.068, 0.9555, 0.8249], ["O", "4c", 0.0702, 0.953, 0.5128], ["O", "4c", 0.0703, 0.9585, 0.9622], ["O", "4c", 0.0711, 0.955, 0.3755], ["O", "4c", 0.0732, 0.9569, 0.6847], ["O", "4c", 0.1411, 0.445, 0.2037], ["O", "4c", 0.1497, 0.4525, 0.4922], ["O", "4c", 0.1503, 0.4557, 0.9168], ["O", "4c", 0.1546, 0.4534, 0.6408], ["O", "4c", 0.1574, 0.4561, 0.7792], ["O", "4c", 0.2062, 0.9562, 0.0224], ["O", "4c", 0.2063, 0.956, 0.1593], ["O", "4c", 0.2087, 0.9531, 0.4366], ["O", "4c", 0.2085, 0.9544, 0.3002], ["O", "4c", 0.2106, 0.9537, 0.5836], ["O", "4c", 0.212, 0.956, 0.884]]}}, "values": {"formation_energy_eV_per_atom": -2.793, "energy_above_hull_meV_per_atom": 23, "cohesive_energy_eV_per_atom": 6.63, "band_gap_eV": 0.0, "states_at_fermi_level_per_eV_per_atom": 0.09, "unenhanced_sommerfeld_coefficient_mJ_per_K2_per_mol_of_atoms": 0.22, "density_g_per_cm3": 4.48, "volume_Å3_per_atom": 13.96, "magnetic_order": "ferromagnetic", "kind_of_order_is_decided_in_this_method": false, "net_moment_μB_per_formula_unit": 1.0, "dimensions_of_bonding": 3, "is_polar": true, "nearest_neighbours_Å": {"Mo–O": 1.76, "Nb–O": 1.79}, "neighbours": {"Nb1 and Nb4": "6 O at 1.83 to 2.10 Å [NbO₆ octahedron, uneven bonds, angles 83 to 98°]", "Nb2, Nb3, Nb6 and Nb8": "6 O at 1.81 to 2.30 Å [NbO₆ octahedron, uneven bonds, angles 74 to 106°]", "Nb5 and Nb7": "6 O (5 at 1.79 to 2.01 and 1 at 2.30 to 2.31 Å) [NbO₆ octahedron, uneven bonds, angles 74 to 106°]", "Mo": "4 O (2 at 1.76 and 2 at 1.77 Å) [MoO₄ tetrahedron, angles 107 to 115°]", "O1, O4, O5, O6, O8, O11, O14, O16, O17 and O18": "2 Nb at 1.82 to 2.03 Å (170 to 180° apart)", "O2, O10, O12, O13, O20 and O21": "3 Nb (2 at 1.98 to 2.01 and 1 at 2.27 to 2.31 Å, the nearest two 148 to 149° apart)", "O3 and O7": "1 Mo at 1.76 to 1.77 Å and 1 Nb at 2.15 to 2.17 Å (Mo–O–Nb 135°)", "O9, O15 and O19": "2 Nb (1 at 1.79 to 1.82 and 1 at 2.05 to 2.10 Å) (171 to 177° apart)"}, "shortest_distances_of_other_pairs_Å": {"Nb–Nb": 3.38, "Nb–Mo": 3.63, "Mo–Mo": 3.84}, "lowest_mixture_of_other_formulas": [{"formula": "Nb12MoO33", "space_group": "P1", "share_of_atoms": 0.807, "formation_energy_eV_per_atom": -2.829, "structure_is_by_analogy": true}, {"formula": "Nb2O5", "space_group": "C2/c", "share_of_atoms": 0.184, "formation_energy_eV_per_atom": -2.889, "structure_is_from": "the Materials Project"}, {"formula": "O2", "space_group": "C2/m", "share_of_atoms": 0.009, "formation_energy_eV_per_atom": -0.028, "structure_is_from": "the Materials Project"}], "energy_above_that_mixture_meV_per_atom": 23}, "notes_on_the_results": {"notes": ["Through its 6 O, each Nb shares edges with 0 to 2 Nb, and corners with 4 to 6 Nb (Nb–O–Nb 148 to 180°) and 0 to 1 Mo. Through its 4 O, Mo shares corners with 4 Nb.", "The relaxed crystal is itself among the listed phases, one built by analogy with a form of Nb₁₅MoO₄₀F.", "The magnetic order is undecided, since a rougher run with opposed spins, which are slight within the atomic spheres, ended near or below parallel spins and wasn't followed up.", "Its Fermi level lies about 0.3 eV below a gap of about 2.1 eV, with 1 hole between them for every 57 atoms. A functional without exact exchange, or a high symmetry, can spread out a carrier that the real crystal traps."]}, "run_times": {"relaxation_and_ground_state": ["The learned potential PET-MAD, first guess at the structure, which DFT may not use (57 atoms): 22 s on 4 vCPUs (AMD EPYC).", "r²SCAN single point, 17 runs: from 26 s (57 atoms, 40 k-points, light settings) to 5.4 min (57 atoms, 216 k-points, spin-polarised) on 16 vCPUs (AMD EPYC), summing to 27 min.", "r²SCAN relaxation, 2 runs (57 atoms): 5.0 min (216 k-points, 7 steps) and 5.1 min (60 k-points, spin-polarised, 11 steps) on 16 vCPUs (AMD EPYC).", "r²SCAN single point with band energies, 2 runs (57 atoms, 216 k-points, spin-polarised): 5.5 min (bands at 29 k-points) and 8.7 min (bands at 111 k-points) on 16 vCPUs (AMD EPYC).", "Together these used 14 vCPU-hours."]}}